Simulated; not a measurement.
{"step": "Al(N(CH3)2)(C2H5)2* → Al(C2H5)2* + N(CH3)2*", "face": "Al₃Sc(111)", "about": "Part of a network of reactions for the thermal atomic layer deposition of Al3Sc on itself. The slab was cut from the crystal at rev-vdW-DF2's lattice (a = 4.094 Å), and is 7.3 Å thick, with its lowest 50% of atoms held and Al and Sc outermost. In rev-vdW-DF2 it had the lowest surface energy of 9 endings of 5 low-index faces that aren't polar, each in its smallest cell, at chemical potentials midway between those of the film's equilibria with its two neighbouring solids. In rev-vdW-DF2's tests of this slab with Cl, CO and an adatom, a finer k-mesh than the energies' moved an energy of adsorption by up to 0.03 eV (2.3%), a wider cell (where the site was the same) by 0.04 eV (2.8%), and more held layers by 0.11 eV (7.6%), where the percentages are of those energies' mean size.", "method": "Plane-wave PAW DFT in our DFT code. rev-vdW-DF2 made the structures and vibrations, from starts that learned potentials proposed, and r²SCAN+rVV10, optB88-vdW and RPBE are single points on those structures. optB88-vdW is close kin to rev-vdW-DF2, so their agreement shows little, and RPBE has no dispersion, so it binds large fragments too weakly. A star marks what is adsorbed. Each fragment is alone in its cell on a clean face, where a film that grows is crowded and rough. Energies are electronic, with no zero-point energy unless they say so. The slab is Al48Sc16, with its lowest 32 atoms held, in a cell of 1.16 nm² by 25 Å, with a dipole correction. Its k-mesh is 2×2 shifted for structures and 3×3 shifted for energies, which are extrapolated from a Gaussian smearing of 0.2 eV. Each energy had a search for lower electronic states. rev-vdW-DF2's also tested for a magnet, and the other methods have spin only where it found one. Wavenumbers are with the slab held still, so by the reduced mass the stretch of a bond to one of its atoms is too low, by up to about half where that atom is much the lighter. Reactants and products are each at their lowest found, and apart, from runs that aren't among those timed here. Free molecules and solids were relaxed in rev-vdW-DF2 too, in cells and meshes of their own, and each method has one cutoff for them and the slab. Atoms count as bonded within 1.22 times the sum of their covalent radii plus 0.1 Å, and hollows of different stacking aren't told apart.", "search": "The learned potential PET-MAD began 18 scans and 40 guesses with the bonds half made, and refined the lowest, which it also tried at 24 other places. Another learned potential climbed from 32 copies of the lowest tops. DFT tried 4 of the lowest paths, and a lower one may exist. Moves between sites and conformers are taken to be faster than the step. One calculator jumped between all these structures, which is the likely cause of any warning on its trajectory's energy.", "known_errors": ["Against 15 barriers of small molecules on Ru, Rh, Ir and NiAl, derived from measurements (three are those of functionals that match molecular beams, one of them RPBE), the mean absolute error was 0.41 eV (46% of the mean size) in rev-vdW-DF2, 0.50 (55%) in r²SCAN+rVV10, 0.35 (39%) in optB88-vdW and 0.16 (18%) in RPBE. On average rev-vdW-DF2 put the 7 from the gas 0.56 eV (77%) too low, the 5 splittings on the surface 0.29 eV (31%) too low and the 3 recombinations 0.28 eV (22%) too high. In rev-vdW-DF2, 29 differences between them of over 0.2 eV (0.87 on average) were 58% off, and 86% had the right sign. So rev-vdW-DF2 missed our pass mark (0.2 eV and 25%, with differences under 50% off and 85% right in sign). RPBE met it. Trends between faces are barely tested. No measured case had a halogen, a precursor or a large ligand, or was on Mo or a silicide.", "In all 26 whole reactions that were checked against tabulated enthalpies (of metal halides, carbonyls and RuO₄), all four methods put the way from the gaseous precursor to the film too far uphill, by a mean 1.6 to 1.9 eV a molecule (47% to 57% of the mean size). Their spread doesn't show this error, and how it's shared among the steps is unknown.", "A random 162 steps were searched again on PET-MAD alone, about three times as hard and from another seed. In rev-vdW-DF2 its top was over 0.1 eV lower (about 14% of a typical barrier) in 24, and that much higher in 11. Only 10 of the lower ones were converged saddles that lead to the products, and those were at most 0.5 eV lower.", "As a test of the program alone, VASP made r²SCAN+rVV10 single points on the same structures for 1099 steps of smaller fragments without spin. Its barriers differed from our DFT code's by a mean 0.004 eV (0.6% of their mean size), and by at most 0.03."], "outcome": "The top is a saddle that was converged on DFT's forces, with a negative curvature along its mode. DFT relaxations from its two sides gave the structures before and after it. Those could stop at 0.05 eV/Å, so either may be a shelf and no true minimum.", "top_above_the_reactants_eV": {"rev-vdW-DF2": 0.61, "r²SCAN+rVV10": 0.63, "optB88-vdW": 0.66, "RPBE": 0.63, "range": "0.05 eV, 8% of their mean size (0.05 eV without RPBE)"}, "top_above_the_free_molecule_eV": {"rev-vdW-DF2": -1.26, "r²SCAN+rVV10": -1.34, "optB88-vdW": -1.28, "RPBE": 0.33, "range": "1.67 eV, 159% of their mean size (0.08 eV without RPBE)", "signs": "differ, but only by RPBE's"}, "reaction_energy_eV": {"rev-vdW-DF2": 0.21, "r²SCAN+rVV10": 0.21, "optB88-vdW": 0.26, "RPBE": 0.01, "range": "0.25 eV, 145% of their mean size (0.05 eV without RPBE)", "signs": "too near zero to tell"}, "rates": {"about": "By transition-state theory, at kT/h over the highest in free energy of the top and the two sides, with no tunnelling, diffusion or count of equivalent paths. Where two fragments meet, a constant is per site, and is to be multiplied by both coverages. The adsorbate's atoms vibrate harmonically on a rigid slab, with imaginary modes and those under 50 cm⁻¹ raised to that, which understates the entropy of what is loosely bound.", "°C": [200, 300, 400], "forward": {"rev-vdW-DF2_zero_point_change_to_the_top_eV": -0.06, "rev-vdW-DF2_prefactor_over_the_top_at_300_°C_per_s": "1.6e+13", "log10_rate_constant_per_s": {"rev-vdW-DF2": [7.2, 8.3, 9.1], "r²SCAN+rVV10": [7.0, 8.1, 8.9], "optB88-vdW": [6.7, 7.9, 8.7], "RPBE": [7.0, 8.2, 8.9], "range": [0.5, 0.4, 0.4], "range_without_RPBE": [0.5, 0.4, 0.4]}}, "backward": {"rev-vdW-DF2_zero_point_change_to_the_top_eV": -0.02, "rev-vdW-DF2_prefactor_over_the_top_at_300_°C_per_s": "9.4e+11", "log10_rate_constant_per_s": {"rev-vdW-DF2": [7.9, 8.6, 9.1], "r²SCAN+rVV10": [7.7, 8.4, 8.9], "optB88-vdW": [7.9, 8.6, 9.1], "RPBE": [5.6, 6.7, 7.5], "range": [2.3, 1.9, 1.6], "range_without_RPBE": [0.2, 0.2, 0.2]}}, "from_the_gas": {"about": "Of an ideal gas that is trapped at every collision, and then either leaves or takes this step, on 15 sites a nm².", "collisions_per_site_and_s_at_10_Pa": [7100.0, 6500.0, 6000.0], "log10_chance_per_collision": {"rev-vdW-DF2": [0.0, 0.0, 0.0], "r²SCAN+rVV10": [0.0, 0.0, 0.0], "optB88-vdW": [0.0, 0.0, 0.0], "RPBE": [-10.1, -9.4, -8.9], "range": [10.1, 9.4, 8.9], "range_without_RPBE": [0.0, 0.0, 0.0]}}}, "in_rev-vdW-DF2": {"apart": {"Al(N(CH3)2)(C2H5)2*": "Al to 2 Al and 1 Sc; C to 1 Sc; H to 1 Sc; N to 1 Al", "Al(C2H5)2*": "Al to 2 Al and 1 Sc; C to 1 Sc; H to 1 Sc", "N(CH3)2*": "N to 1 Al and 1 Sc"}, "along_the_path": {"before": {"eV_against_the_top_on_the_structures_mesh": -0.64, "parting_Al1–N20_Å": 1.98, "bonded": "Al to 2 Al and 1 Sc; H to 1 Sc; N to 1 Al"}, "top": {"eV_against_the_top_on_the_structures_mesh": 0.0, "parting_Al1–N20_Å": 2.84, "bonded": "Al to 2 Al and 1 Sc; H to 1 Sc; N to 1 Al and 1 Sc; C to 1 Sc"}, "after": {"eV_against_the_top_on_the_structures_mesh": -0.37, "parting_Al1–N20_Å": 4.48, "bonded": "Al to 2 Al and 1 Sc; C to 1 Sc; H to 1 Sc; N to 1 Al and 1 Sc"}}, "at_the_top": {"bonds_to_the_slab_Å": {"Al1–Al(s)": [2.64, 2.82], "Al1–Sc(s)": [2.9], "H11–Sc(s)": [2.28], "N20–Al(s)": [1.99], "N20–Sc(s)": [2.6], "C21–Sc(s)": [2.73]}, "own_bonds_Å": {"Al1–C2": 1.99, "C2–C5": 1.53, "Al1–C9": 2.01, "C9–C12": 1.54, "C16–N20": 1.47, "N20–C21": 1.46}, "bader_charge_e": -1.01, "bader_charges_e": {"Al1": 1.36, "C2": -0.64, "C5": 0.03, "C9": -0.7, "C12": 0.03, "C16": 0.29, "N20": -1.38, "C21": 0.28}, "work_function_eV": {"clean": 4.43, "with_it": 3.77}, "d_band_centre_of_the_bonded_atoms_when_clean_eV": 1.95, "largest_move_of_a_slab_atom_Å": 0.25, "wavenumbers_cm-1": "120i 62 65 73 84 97 107 112 128 147 159 168 199 220 222 234 242 252 273 288 295 494 518 539 569 609 886 892 900 933 955 969 996 1016 1074 1099 1108 1161 1182 1183 1204 1215 1353 1355 1367 1369 1381 1390 1402 1417 1435 1439 1440 1443 1448 1483 2585 2735 2866 2894 2898 2908 2914 2918 2919 2928 2951 2962 2963 2970 2982 2992", "structure_Å": "Al1 0.00 0.00 2.15; C2 -0.66 1.11 3.66; H3 -1.23 0.40 4.28; H4 0.22 1.38 4.28; C5 -1.52 2.35 3.39; H6 -2.42 2.09 2.82; H7 -1.85 2.84 4.33; H8 -0.98 3.11 2.81; C9 0.61 -1.83 2.73; H10 1.55 -1.63 3.28; H11 0.95 -2.58 1.97; C12 -0.41 -2.52 3.64; H13 -1.37 -2.69 3.12; H14 -0.63 -1.92 4.54; H15 -0.05 -3.50 3.99; C16 3.36 0.70 2.63; H17 2.96 0.55 3.65; H18 3.54 -0.29 2.19; H19 4.34 1.21 2.72; N20 2.40 1.47 1.82; C21 2.17 2.75 2.47; H22 2.21 2.65 3.57; H23 2.96 3.53 2.26; H24 1.20 3.19 2.20; Sc(s) 0.38 -1.81 -0.09; Al(s) 1.79 0.70 0.08; Al(s) -1.09 0.72 -0.14; Sc(s) 3.24 3.12 -0.01"}}, "notes": ["No barrier was sought between the gas and its adsorbed state."], "run_times": ["a search for a fragment's poses with the learned potential PET-MAD (88 atoms): 995 s on 16 vCPUs (AMD EPYC).", "a search for a step's saddles with the learned potential PET-MAD (88 atoms): 406 s on 16 vCPUs (AMD EPYC).", "rev-vdW-DF2 search for a saddle and its ends in our DFT code, with the learned potential PET-MAD choosing the steps, 2 runs (88 atoms): 307 to 677 s each on 16 vCPUs (AMD EPYC).", "rev-vdW-DF2 relaxation of a slab in our DFT code (64 atoms): 17 s on 16 vCPUs (AMD EPYC).", "rev-vdW-DF2 single point on a slab in our DFT code, with a search for lower electronic states, 3 runs (64 to 88 atoms): 14 to 227 s each on 16 vCPUs (AMD EPYC).", "r²SCAN+rVV10 single point on a slab in our DFT code, with a search for lower electronic states, 2 runs (64 to 88 atoms): 59 to 99 s each on 16 vCPUs (AMD EPYC).", "optB88-vdW single point on a slab in our DFT code, with a search for lower electronic states, 2 runs (64 to 88 atoms): 23 to 43 s each on 16 vCPUs (AMD EPYC).", "RPBE single point on a slab in our DFT code, with a search for lower electronic states, 2 runs (64 to 88 atoms): 12 to 48 s each on 16 vCPUs (AMD EPYC, Intel Xeon).", "searches for saddles and their ends with a learned potential, and not DFT (88 atoms): 28 s on one shared H100.", "rev-vdW-DF2 force constants of an adsorbate by finite differences in our DFT code, 4 runs (88 atoms): 385 to 786 s each on 16 vCPUs (AMD EPYC, Intel Xeon)."]}